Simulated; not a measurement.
{"formula": "KGeH3", "space_group": "P2_1/m", "property": "electric field gradients and quadrupole couplings", "method": {"name": "r²SCAN", "program": "dft", "known_error": "In our tests on 74 crystals, 83 quadrupole couplings of various elements lay typically 10% from the measured ones, and within 25% four times in five, though small ones can be far off."}, "notes": ["The gradients are for atoms at rest. Vzz is the tensor's principal value of largest size. A coupling is the size of eQVzz/h, for the isotope's tabulated quadrupole moment Q (Stone, IAEA, INDC(NDS)-0833, 2021). A site's number counts its element's sites in the structure's order.", "Our tests had no ²H.", "The remaining notes are on the crystal's structure and ground state.", "The gap in r²SCAN is typically 20 to 30% too narrow, by our tests."], "structure": {"cell": {"a": 4.789, "b": 5.369, "c": 6.956, "beta": 110.13}, "sites": [["K", "2e", 0.1412, 0.25, 0.2529], ["Ge", "2e", 0.3817, 0.25, 0.8195], ["H", "2e", 0.7221, 0.25, 0.8363], ["H", "4f", 0.3018, 0.0346, 0.649]], "relaxed_in": "r²SCAN", "starting_structure": "a calculated one, made by putting other elements into a structure from the Materials Project or the Crystallography Open Database and relaxing it with the learned potential PET-OMat"}, "values": {"sites": {"K": {"Vzz_1e21_V_per_m2": -0.72, "asymmetry": 0.09, "Vzz_axis": "at 38° to the line to its nearest atom, an H", "isotope": "39K", "quadrupole_coupling_size_MHz": 1.05, "highest_NQR_line_MHz": 0.524}, "Ge": {"Vzz_1e21_V_per_m2": -14.6, "asymmetry": 0.08, "isotope": "73Ge", "quadrupole_coupling_size_MHz": 69.0, "highest_NQR_line_MHz": 11.5}, "H1": {"Vzz_1e21_V_per_m2": 1.01, "asymmetry": 0.12, "isotope": "2H", "quadrupole_coupling_size_MHz": 0.07, "highest_NQR_line_MHz": 0.055}, "H2": {"Vzz_1e21_V_per_m2": 0.98, "asymmetry": 0.06, "isotope": "2H", "quadrupole_coupling_size_MHz": 0.068, "highest_NQR_line_MHz": 0.052}}}, "ground_state": {"method": "r²SCAN", "program": "dft", "energy_above_hull_meV_per_atom": 0, "magnetic_order": "none"}, "run_times": {"this_property": ["r²SCAN single point with electric field gradients (10 atoms, 216 k-points): 14 s on 4 vCPUs (Intel Xeon)."]}}